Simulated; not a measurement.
{"formula": "Pb2(BO3)Br", "space_group": "P321", "property": "effective masses", "method": {"name": "r²SCAN without spin–orbit coupling or phonons, as the bare bands' conductivity masses, averaged over each edge's carriers at 300 K", "program": "The DFT code and BoltzTraP2 26.3.1", "known_error": "Without spin–orbit coupling, masses in compounds of Tl, Pb, Bi, Po or At can be far off, and in our tests on two lead chalcogenides were about four times the measured ones or more."}, "notes": ["A carrier's mass is the harmonic mean over directions.", "The distance to the next band is the least at one k-point, among the states within 0.1 eV of the edge.", "Spin–orbit coupling on its heavy atoms can change the masses markedly.", "Coordinates of k are in the reciprocal axes of the conventional cell.", "The remaining notes are on the crystal's structure and ground state.", "The gap in r²SCAN is typically 20 to 30% too narrow, by our tests.", "With spin–orbit coupling a gap in r²SCAN is usually too narrow, so it needn't be nearer the real one than the gap without."], "values": {"electron_mass_mₑ": 0.88, "electron_masses_by_direction_mₑ": {"in the ab plane": 1.0, "along c": 0.69}, "electron_density_of_states_mass_mₑ": 2.0, "effective_density_of_conduction_states_at_300_K_per_cm3": 6.9e+19, "conduction_bottom_at": "M", "distance_to_the_next_conduction_band_eV": 1.25, "hole_mass_mₑ": 1.3, "hole_masses_by_direction_mₑ": {"in the ab plane": 1.2, "along c": 1.8}, "hole_density_of_states_mass_mₑ": 4.2, "effective_density_of_valence_states_at_300_K_per_cm3": 2.1e+20, "valence_top_at": "near k = (0.39, 0, 0.31)", "distance_to_the_next_valence_band_eV": 0.61}, "structure": {"cell": {"a": 4.99, "c": 6.79}, "sites": [["Pb", "2d", "1/3", "2/3", 0.21], ["B", "1a", 0, 0, 0], ["O", "3e", 0.7238, 0, 0], ["Br", "1b", 0, 0, 0.5]], "relaxed_in": "r²SCAN", "starting_structure": "a calculated one from the Open Quantum Materials Database"}, "ground_state": {"method": "r²SCAN", "program": "dft", "energy_above_hull_meV_per_atom": 0, "magnetic_order": "none"}, "run_times": {"this_property": ["r²SCAN single point with band energies, 2 runs (7 atoms, 100 k-points): 3 s (bands at 1 k-point) and 16 s (bands at 54 k-points) on 4 vCPUs (AMD EPYC).", "r²SCAN single point with band energies, 4 runs (7 atoms, 100 k-points): from 5 s (bands at 246 k-points) to 11 s (bands at 320 k-points) on 16 vCPUs, summing to 30 s.", "BoltzTraP2, band interpolation and Boltzmann transport (7 atoms, 3 bands, 528 irreducible k-points): 5 s on 4 vCPUs (AMD EPYC).", "Together these used 9.6 vCPU-minutes."]}}